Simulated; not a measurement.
{"formula": "LiEuPSe4", "space_group": "Ama2", "property": "relaxed structure and ground state", "method": {"name": "PBE0", "program": "our DFT code", "in_general": "The crystal is relaxed with density functional theory in our DFT code, a plane-wave PAW code, using PBE0, a hybrid functional with a quarter of exact exchange, with spin. DFT starts from a learned potential's guess (PET-MAD or PET-OMat) where that lies near the starting structure, and from the starting structure too where the guess goes far. A few collinear magnetic orders are tried wherever a moment survives, and the relaxation keeps the starting symmetry unless such an order lowers it. All this is at 0 K, for perfectly ordered crystals, without zero-point energy, spin–orbit coupling, a Hubbard U or long-range dispersion forces. Here r²SCAN relaxes each crystal first and searches its magnetic orders. PBE0 then relaxes it again on a coarser k-mesh, and its energy is corrected to the usual mesh by the change that r²SCAN shows between the two. In HSE06, where we tested it, that leaves an error of about 2 meV per atom in an insulator, and up to 20 in a metal. Where both functionals give a crystal no moments and a gap of over 0.15 eV, and r²SCAN shows that the coarser mesh displaces its structure, that is corrected in the same way.", "caveats": ["With divalent europium a hybrid's gap can depend on the code. In HSE06, on the same structures of 18 such crystals, VASP's gap was 6 to about 75% narrower than that of our DFT code, with a median of 13%. The difference was mostly about 0.2 eV, so it matters most in narrow gaps. Our DFT code is probably nearer to HSE06's own result, since its all-electron and PAW gaps agreed within 3% in three such crystals, though no independent code has confirmed that."]}, "notes": ["Eu's 4f electrons are in the valence. Functionals often place such levels poorly, and we haven't tested PBE0 on them."], "caution": "Some of these results are doubtful; see the notes after them.", "structure": {"cell": {"a": 9.825, "b": 9.967, "c": 7.589}, "sites": [["Li", "4a", 0, 0, 0], ["Eu", "4a", 0, 0, 0.4754], ["P", "4b", 0.25, 0.2085, 0.9889], ["Se", "4b", 0.25, 0.0241, 0.1541], ["Se", "4b", 0.25, 0.387, 0.1593], ["Se", "8c", 0.0619, 0.2081, 0.8289]], "relaxed_in": "PBE0", "starting_structure": "a calculated one from the Materials Project", "before_relaxation": {"space_group": "Ama2", "cell": {"a": 9.713, "b": 10.012, "c": 7.593}, "sites": [["Li", "4a", 0, 0, 0], ["Eu", "4a", 0, 0, 0.4746], ["P", "4b", 0.25, 0.2159, 0.9989], ["Se", "4b", 0.25, 0.0291, 0.1695], ["Se", "4b", 0.25, 0.3995, 0.1691], ["Se", "8c", 0.0569, 0.213, 0.8348]]}}, "values": {"volume_Å3_per_atom": 26.54, "density_g_per_cm3": 4.52, "formation_energy_eV_per_atom": -1.038, "band_gap_eV": 2.49, "least_direct_gap_eV": 2.49, "magnetic_order": "antiferromagnetic", "net_spin_moment_μB_per_formula_unit": 0.0, "largest_atomic_spin_moment_μB": 6.92}, "notes_on_the_results": {"notes": ["Relaxed LiEuPSe₄: space group Ama2, 14 atoms in the primitive cell, 26.54 Å³ per atom, 4.52 g/cm³", "Neighbours: Li has 4 Se (2 at 2.52 and 2 at 2.73 Å) and 1 Eu at 3.61 Å [LiSe₄, with angles of 86, 118, 121 and 129°]. Eu has 8 Se at 3.04 to 3.47 Å and 1 Li at 3.61 Å. P has 4 Se (1 at 2.20, 2 at 2.21 and 1 at 2.22 Å). Se1 has 1 P at 2.22 Å, 2 Li at 2.73 Å and 2 Eu at 3.47 Å. Se2 has 1 P at 2.20 Å and 2 Eu at 3.04 Å. Se3 has 1 P at 2.21 Å, 1 Li at 2.52 Å and 2 Eu at 3.17 and 3.44 Å. The shortest Eu–P distance is 3.81 Å.", "Formation energy: −1.038 eV per atom, from bcc Li (space group Im-3m), distorted bcc Eu (space group Cmme, antiferromagnetic in the lowest state that our search found in PBE0), black P (space group Cmce; measured enthalpies usually start from red P or else from white P, which lies higher) and trigonal Se (space group P3_121).", "Magnetism: undecided, since PBE0 can't rank its best parallel and opposed orders. The results here are for the one that is antiferromagnetic, with no net moment. Spins are parallel out to 4.91 Å, and opposed in all of the Eu–Eu pairs at 6.26 Å and in none at 7.59 Å. The spins form alternating (010) layers, 5.0 Å apart. The pairs that Se bridges at over 140° are Eu–Se–Eu at 6.26 Å (142°), all opposed. The moments within atomic spheres, whose radii are about 0.4 of each atom's shortest bond and so grow with it, are Eu ±6.92 μB. r²SCAN searched the magnetic orders from nine collinear starts, and its best with opposed spins was then relaxed in PBE0, as were parallel spins. In PBE0 it lies 0.1 meV per Eu below them, which is too little to rank them. The order that can't be ranked against this one has a net moment. In r²SCAN itself, the best order with opposed spins lies 1.7 meV per Eu below parallel spins.", "r²SCAN had relaxed the crystal to 25.94 Å³ per atom.", "The first relaxation, in r²SCAN, ended with no gap, so PBE0 was also started from the starting structure. That start ended within 4 meV per atom of the first, which is too near to rank them on these k-meshes. The first one's result is given.", "Band gap (PBE0): 2.49 eV, direct. That is in the zone of the magnetic cell, which is twice as large as the crystal's primitive cell and folds its bands. On this structure r²SCAN's gap is 0.21 eV, and direct."]}, "run_times": {"this_calculation": ["Our DFT code, r²SCAN single point, 6 runs (spin-polarised): from 15 s (14 atoms, 16 k-points) to 26 s (28 atoms, 8 k-points) on 4 vCPUs (AMD EPYC), summing to 2.0 min.", "Our DFT code, r²SCAN single point, 36 runs (spin-polarised): from 11 s (14 atoms, 96 k-points, light settings) to 79 s (28 atoms, 128 k-points) on 16 vCPUs, summing to 19 min.", "Our DFT code, r²SCAN relaxation (14 atoms, 108 k-points, spin-polarised, 6 steps): 55 s on 16 vCPUs (Intel Xeon).", "Our DFT code, r²SCAN+U single point, 15 runs (spin-polarised): from 17 s (14 atoms, 32 k-points, light settings) to 51 s (28 atoms, 8 k-points, light settings) on 4 vCPUs, summing to 7.8 min.", "Our DFT code, r²SCAN+U single point, 12 runs (spin-polarised): from 9 s (28 atoms, 12 k-points, light settings) to 42 s (28 atoms, 54 k-points) on 16 vCPUs, summing to 4.1 min.", "Our DFT code, PBE0 single point, 3 runs (28 atoms, spin-polarised): from 56 s (12 k-points) to 2.3 min (8 k-points) on 32 vCPUs, summing to 4.3 min.", "Our DFT code, PBE0 single point, 2 runs (14 atoms, 16 k-points, spin-polarised): 60 to 94 s each on 16 vCPUs (AMD EPYC).", "Our DFT code, PBEsol+U single point, 4 runs (spin-polarised): from 8 s (14 atoms, 8 k-points) to 15 s (28 atoms, 4 k-points) on 4 vCPUs (AMD EPYC), summing to 45 s.", "Our DFT code, PBE0 single point, 2 runs (28 atoms, 8 k-points, spin-polarised): 5.0 to 9.9 min each on 32 vCPUs.", "Our DFT code, PBE0 single point, 2 runs (14 atoms, 16 k-points, spin-polarised): 2.4 to 3.0 min each on 16 vCPUs (AMD EPYC).", "Our DFT code, PBE0 relaxation, 2 runs (28 atoms, 8 k-points, spin-polarised, 6 steps): 2.5 to 2.8 min each on 32 vCPUs (AMD EPYC).", "Our DFT code, PBE0 relaxation, 2 runs (14 atoms, 16 k-points, spin-polarised, 6 steps): 3.0 min each on 16 vCPUs (Intel Xeon).", "Our DFT code, r²SCAN single point with band energies, 2 runs (28 atoms, 54 k-points, spin-polarised): 59 s (bands at 4 k-points) and 2.9 min (bands at 55 k-points) on 16 vCPUs.", "Together these used 25 vCPU-hours."]}}